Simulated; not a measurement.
{"formula": "K2NaInI4", "space_group": "P2/m", "property": "effective masses", "method": {"name": "r²SCAN+rVV10 without spin–orbit coupling or phonons, as the bare bands' conductivity masses, averaged over each edge's carriers at 300 K", "program": "The DFT code and BoltzTraP2 26.3.1", "known_error": "In our tests against HSE06 with spin–orbit coupling, r²SCAN's mean masses were 8% off for the electrons of 12 semiconductors and 13% off for the holes of nine, which were mostly too light."}, "notes": ["A carrier's mass is the harmonic mean over directions.", "The distance to the next band is the least at one k-point, among the states within 0.1 eV of the edge.", "Spin–orbit coupling on its heavy atoms can change the masses markedly.", "Coordinates of k are in the reciprocal axes of the conventional cell.", "The remaining notes are on the crystal's structure and ground state.", "The gap of a halide in r²SCAN+rVV10 is typically 25 to 35% too narrow, by our tests."], "structure": {"cell": {"a": 8.355, "b": 4.825, "c": 8.46, "beta": 109.22}, "sites": [["K", "1a", 0, 0, 0], ["K", "1f", 0, 0.5, 0.5], ["Na", "1e", 0.5, 0.5, 0], ["In", "1g", 0.5, 0, 0.5], ["I", "2m", 0.2668, 0, 0.7666], ["I", "2n", 0.2596, 0.5, 0.2406]], "relaxed_in": "r²SCAN+rVV10", "starting_structure": "a calculated one from the Alexandria database"}, "values": {"electron_mass_mₑ": 0.57, "electron_masses_by_direction_mₑ": {"along b": 0.37, "at 3° from c": 0.46, "at 3° from the normal to the bc plane": 3.2}, "electron_density_of_states_mass_mₑ": 0.75, "effective_density_of_conduction_states_at_300_K_per_cm3": 1.6e+19, "conduction_bottom_at": "zone-boundary point k = (0.5, 0, 0)", "distance_to_the_next_conduction_band_eV": 0.54, "hole_mass_mₑ": 1.7, "hole_masses_by_direction_mₑ": {"at 4° from the normal to the ab plane": 0.8, "along b": 3.5, "at 4° from a": 5.1}, "hole_density_of_states_mass_mₑ": 2.4, "effective_density_of_valence_states_at_300_K_per_cm3": 9.4e+19, "valence_top_at": "zone-boundary point k = (0, 0, 0.5)", "distance_to_the_next_valence_band_eV": 1.29}, "ground_state": {"method": "r²SCAN+rVV10", "program": "dft", "energy_above_hull_meV_per_atom": 34, "magnetic_order": "none"}, "run_times": {"this_property": ["r²SCAN+rVV10 single point with band energies, 6 runs (8 atoms, 32 k-points): from 6 s (bands at 232 k-points) to 14 s (bands at 286 k-points) on 16 vCPUs, summing to 54 s.", "BoltzTraP2, band interpolation and Boltzmann transport (8 atoms, 3 bands, 786 irreducible k-points): 20 s on 4 vCPUs (Intel Xeon).", "Together these used 16 vCPU-minutes."]}}